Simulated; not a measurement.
{"formula": "Sb4Se3S3", "space_group": "P2_1/m", "property": "surface energy and band edges", "of": {"face": "(1 0 -1)", "termination": "Se, with Se at 1.47 Å beneath it as cut"}, "method": {"name": "r²SCAN+rVV10 on a slab, with HSE06 for the band edges that are marked so", "program": "dft", "known_error": "In our tests on ten faces, ionisation energies were on average 0.4 eV off in HSE06 and 0.8 in r²SCAN, and up to 1.1 and 1.7 too low (MgO), and seven faces' affinities 0.3 and 0.4 eV off on average, and up to 0.9 and 1.2; the surface energy is untested."}, "notes": ["The band edges are the crystal's own, and leave out the face's states in the gap.", "Layers, chains or molecules can stay where the learned potential left them, with forces under the limit, so the outer atoms' moves are unsure.", "The cut isn't flat, but goes round some atoms.", "The slab is bare and stoichiometric. A learned potential (PET-OMat) chose its cut and starting positions, from which r²SCAN+rVV10 relaxed it, with its middle held. A reconstruction may have been missed.", "The values leave out spin–orbit coupling.", "The remaining notes are on the crystal's structure and ground state.", "Without spin–orbit coupling, a narrow gap in r²SCAN+rVV10 of a compound of Sb, Te, Hg or Tl can be too wide as well as too narrow."], "values": {"surface_energy_J_per_m2": 0.27, "ionisation_energy_eV": 5.83, "electron_affinity_eV": 4.66, "ionisation_energy_hse06_eV": 6.04, "electron_affinity_hse06_eV": 4.5, "gap_at_face_eV": 1.05, "filled_surface_states_above_valence_top_eV": 0.12, "tensile_surface_stress_averaged_over_directions_N_per_m": 0.2, "outer_atoms_move_out_from_slab_middle_A": {"Se": -0.15}}, "structure": {"cell": {"a": 11.366, "b": 3.913, "c": 11.876, "beta": 91}, "sites": [["Sb", "2e", 0.0246, 0.25, 0.3555], ["Sb", "2e", 0.4655, 0.25, 0.858], ["Sb", "2e", 0.6762, 0.25, 0.5312], ["Sb", "2e", 0.8296, 0.25, 0.0269], ["Se", "2e", 0.443, 0.25, 0.3698], ["Se", "2e", 0.697, 0.25, 0.2094], ["Se", "2e", 0.817, 0.25, 0.7128], ["S", "2e", 0.0586, 0.25, 0.8836], ["S", "2e", 0.1237, 0.25, 0.5415], ["S", "2e", 0.3784, 0.25, 0.0462]], "relaxed_in": "r²SCAN+rVV10", "starting_structure": "an ordered model of a disordered alloy, made by putting other elements into a structure from the Materials Project or the Crystallography Open Database and relaxing it with the learned potential PET-OMat", "slab": {"atoms": 60, "thickness_A": 24.8, "surface_cell": {"a": 3.91, "b": 16.29, "gamma": 90.0}}}, "ground_state": {"method": "r²SCAN+rVV10", "program": "dft", "energy_above_hull_meV_per_atom": 1, "magnetic_order": "none"}, "notes_on_the_results": {"notes": ["The cut breaks only long contacts, 3.1 Sb–S (3.13 Å) and 3.1 Sb–Se (3.24 Å) per nm², for the two new faces together."]}, "run_times": {"this_property": ["The learned potential PET-OMat, first guess at the structure, which DFT may not use (20 atoms): 11 s on 4 vCPUs (Intel Xeon).", "The learned potential PET-OMat, screening and relaxations of candidate slabs, 3 runs (at most 128 atoms): from 62 s (1 face) to 5.7 min (14 faces) on 16 vCPUs (Intel Xeon), summing to 10 min.", "r²SCAN+rVV10 single point, 11 runs: from 9 s (20 atoms, 36 k-points) to 95 s (100 atoms, 6 k-points, cell with vacuum) on 16 vCPUs (AMD EPYC), summing to 5.7 min.", "r²SCAN+rVV10 single point, 2 runs (20 atoms, cell with vacuum): 26 s (8 k-points) and 33 s (12 k-points) on 4 vCPUs (AMD EPYC).", "r²SCAN+rVV10 relaxation in a fixed cell, 6 runs (cell with vacuum): from 26 s (20 atoms, 10 k-points, 5 steps) to 2.9 min (100 atoms, 5 k-points, 7 steps) on 16 vCPUs, summing to 7.9 min.", "r²SCAN+rVV10 single point with band energies, 4 runs: from 8 s (20 atoms, 36 k-points, bands at 1 k-point) to 3.4 min (100 atoms, 6 k-points, bands at 15 k-points, cell with vacuum) on 16 vCPUs (AMD EPYC), summing to 6.0 min.", "r²SCAN+rVV10 single point with band energies (20 atoms, 12 k-points, bands at 1 k-point): 15 s on 4 vCPUs (AMD EPYC).", "HSE06 single point with band energies (20 atoms, 36 k-points, bands at 5 k-points): 60 s on 32 vCPUs (Intel Xeon).", "HSE06 single point, 2 runs (cell with vacuum): 5.2 min (20 atoms, 8 k-points) and 59 min (40 atoms, 4 k-points) on 16 vCPUs (AMD EPYC).", "HSE06 single point (60 atoms, 4 k-points, cell with vacuum): 63 min on 32 vCPUs (Intel Xeon).", "Together these used 59 vCPU-hours.", "These runs were for 3 cuts of its faces together."]}}